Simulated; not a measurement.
{"material": "Sc₅Pb₃ on GaSb(001)", "family": "metallic compounds on III–V and II–VI semiconductors", "design": {"semiconductor": "GaSb", "face": "(001)", "contact": "Sc5Pb3"}, "name": "Sc₅Pb₃ on GaSb(001)", "semiconductor": "GaSb", "semiconductor_face": "(001)", "contact": "Sc5Pb3", "contact_structure": "relaxed from COD 2310215", "contact_space_group": "P6_3/mcm", "spin": "none, so any magnetic order is left out", "terminating_element": null, "segregated_element": null, "method": "Periodic cells of alternating semiconductor and contact, each with two interfaces and its own orientation of the contact, which takes the strain. The learned potential PET-MAD chose each cell's endings and arrangement. Our DFT code then relaxed all but the semiconductor's middle in r²SCAN (PAW, 480 eV). A barrier joins r²SCAN's Fermi level to the bulk's HSE06 band edges through the electrostatic potential in that middle, with spin–orbit coupling in the valence edge. It and the interface energy are means of the cell's two interfaces. The interface energy is against the bulk semiconductor and the strained contact, whose strain energy is the learned potential's, at the chemical potentials given, which are in the middle of any range that is left free, and against the pure element for any added atoms. That with no reservoir has each cell at the potentials that favour it least, of those that the two crystals allow. A relaxation has settled once its forces are under 0.12 eV/Å and the next step promises under 0.03 eV, or once they are under 0.35 eV/Å and two steps have gained under 0.03 eV.", "check_against_measurements": {"summary": "This method failed its comparison with measurements on such contacts. Against 47 published barriers of cleanly laid contacts on III–V crystals, nearly all pure metals and two on an antimony-covered face, it was 0.30 eV off (root mean square), and 0.19 eV too low on average. The difference between two contacts on one crystal was 0.22 eV off, which is worse than the 0.17 eV of predicting none, though the difference between two semiconductors under one metal did beat that. These compounds, the ordered alloys and interface energies are unchecked. So these values are this method's, and aren't known to be a real contact's.", "properties": {}}, "notes": ["every interface is clean and at 0 K; the search lets the outer 3 to 4 Å of each crystal mix, which for a reactive metal can take up most or all of the contact, as that may be only 11 Å thick", "the search is short and can miss the lowest arrangement, and the barriers have no image lowering or band bending", "the k-mesh is shifted to leave out the zone's centre, so states at a band's very edge aren't sampled; a negative barrier means that the Fermi level lies in the band, and its size is rough", "VASP supplied the band edges' small steps from the k-mesh to the true extrema, and the spin–orbit shift"], "caution": "Some of these results are doubtful; see the notes after them.", "electron_barrier_eV": 0.16, "hole_barrier_eV": 0.38, "hse06_band_gap_eV": 0.54, "interface_energy_J_per_m2": -0.52, "interface_energy_with_no_reservoir_J_per_m2": 0.06, "values_are": "means over the cells", "cells_without_a_result": 0, "barrier_standard_error_eV": 0.14, "barrier_standard_error_is": "from the 0.14 eV by which such a contact's cells usually scatter", "chemical_potentials_against_the_elements_eV": {"Ga": -0.23, "Sb": -0.23, "Sc": -0.5, "Pb": -0.83}, "cells": [{"contact_face": "(10-10)", "contact_strains_percent": [5.1, 1.9], "area_angstrom2": 112.8, "formula": "Ga48Pb16Sb55Sc40", "electron_barrier_eV": 0.16, "hole_barrier_eV": 0.38, "interface_energy_J_per_m2": -0.52, "k_mesh": [4, 2, 1], "largest_force_eV_per_angstrom": 0.074, "relaxation_settled": true, "thickest_mixed_layer_angstrom": 3.0, "contact_atoms": 56, "contact_atoms_over_3.6_angstrom_from_the_semiconductors": 24, "structure_from_the_learned_potential": {"lattice_angstrom": [[8.672, 0.0, 0.0], [0.0, 13.008, 0.0], [-0.544, 4.783, 37.995]], "species": ["Pb", "Pb", "Sc", "Sc", "Pb", "Pb", "Ga", "Sc", "Sb", "Sc", "Sb", "Sc", "Sc", "Sc", "Sc", "Sc", "Sc", "Sb", "Sb", "Sb", "Sc", "Sb", "Sb", "Ga", "Ga", "Ga", "Ga", "Ga", "Sb", "Sb", "Sb", "Sb", "Sb", "Sb", "Ga", "Ga", "Ga", "Ga", "Ga", "Ga", "Sb", "Sb", "Sb", "Sb", "Sb", "Sb", "Ga", "Ga", "Ga", "Ga", "Ga", "Ga", "Sb", "Sb", "Sb", "Sb", "Sb", "Sb", "Ga", "Ga", "Ga", "Ga", "Ga", "Ga", "Sb", "Sb", "Sb", "Sb", "Sb", "Sb", "Ga", "Ga", "Ga", "Ga", "Ga", "Ga", "Sb", "Sb", "Sb", "Sb", "Sb", "Sb", "Ga", "Ga", "Ga", "Ga", "Ga", "Ga", "Sb", "Sb", "Sb", "Sb", "Sb", "Sb", "Ga", "Ga", "Ga", "Ga", "Ga", "Ga", "Sb", "Sb", "Sb", "Sb", "Sb", "Sb", "Ga", "Ga", "Ga", "Ga", "Ga", "Ga", "Sb", "Sc", "Sb", "Sb", "Sb", "Sb", "Sc", "Sc", "Sc", "Sc", "Sc", "Sc", "Sc", "Sc", "Sb", "Sc", "Pb", "Pb", "Sc", "Pb", "Pb", "Sc", "Sc", "Sc", "Sc", "Sc", "Sc", "Sc", "Sc", "Sc", "Sc", "Pb", "Pb", "Pb", "Pb", "Pb", "Pb", "Pb", "Pb", "Sc", "Sc", "Sc", "Sc", "Sc", "Sc", "Sc", "Sc"], "cartesian_positions_angstrom": [[3.514, 7.762, -16.131], [1.549, 4.334, -16.037], [4.88, 10.741, -16.02], [0.471, 7.315, -16.024], [3.354, 0.627, -15.987], [1.801, 10.484, -15.918], [6.932, 5.686, -15.854], [0.455, 1.535, -15.715], [7.371, 12.263, -15.69], [4.377, 4.755, -15.585], [6.517, 2.833, -15.572], [5.988, 7.772, -14.425], [8.239, 10.12, -13.917], [2.741, 12.323, -13.382], [6.275, 0.299, -13.285], [6.869, 4.504, -13.198], [2.65, 8.609, -13.17], [5.056, 10.43, -13.142], [0.03, 7.12, -13.106], [4.04, 2.185, -13.012], [1.897, 4.506, -12.968], [0.118, 2.127, -12.816], [4.266, 6.138, -12.84], [1.209, 10.607, -11.653], [7.233, 10.895, -11.385], [6.523, 6.736, -11.359], [6.356, 2.317, -11.332], [2.166, 2.149, -11.041], [2.101, 8.492, -10.163], [2.178, 12.737, -10.086], [2.14, 4.598, -10.019], [6.502, 0.038, -9.953], [6.589, 4.484, -9.867], [6.46, 8.847, -9.83], [4.157, 8.742, -8.484], [0.048, 8.605, -8.469], [4.281, 4.41, -8.464], [0.06, -0.034, -8.453], [4.288, 12.947, -8.44], [0.115, 4.322, -8.367], [4.325, 2.184, -6.965], [4.329, 6.563, -6.914], [4.327, 10.834, -6.874], [0.019, 2.128, -6.904], [0.002, 6.496, -6.868], [0.007, 10.796, -6.921], [6.504, 10.84, -5.366], [6.504, 2.168, -5.366], [6.504, 6.504, -5.366], [2.168, 10.84, -5.366], [2.168, 2.168, -5.366], [2.168, 6.504, -5.366], [6.504, 13.008, -3.833], [6.504, 4.336, -3.833], [6.504, 8.672, -3.833], [2.168, 13.008, -3.833], [2.168, 4.336, -3.833], [2.168, 8.672, -3.833], [0.0, 8.672, -2.3], [0.0, 0.0, -2.3], [0.0, 4.336, -2.3], [4.336, 8.672, -2.3], [4.336, 0.0, -2.3], [4.336, 4.336, -2.3], [0.0, 10.84, -0.766], [0.0, 2.168, -0.766], [0.0, 6.504, -0.766], [4.336, 10.84, -0.766], [4.336, 2.168, -0.766], [4.336, 6.504, -0.766], [2.168, 6.504, 0.766], [2.168, 10.84, 0.766], [2.168, 2.168, 0.766], [6.504, 6.504, 0.766], [6.504, 10.84, 0.766], [6.504, 2.168, 0.766], [2.168, 8.672, 2.3], [2.168, 13.008, 2.3], [2.168, 4.336, 2.3], [6.504, 8.672, 2.3], [6.504, 13.008, 2.3], [6.504, 4.336, 2.3], [4.336, 4.336, 3.833], [4.336, 8.672, 3.833], [4.336, 0.0, 3.833], [0.0, 4.336, 3.833], [0.0, 8.672, 3.833], [0.0, 0.0, 3.833], [4.336, 6.504, 5.366], [4.336, 10.84, 5.366], [4.336, 2.168, 5.366], [0.0, 6.504, 5.366], [0.0, 10.84, 5.366], [0.0, 2.168, 5.366], [6.531, 2.249, 6.949], [6.503, 6.553, 6.897], [6.509, 10.817, 6.902], [2.142, 2.101, 6.895], [2.187, 6.544, 6.872], [2.154, 10.818, 6.927], [1.877, 4.344, 8.303], [1.799, 12.941, 8.484], [6.492, 12.999, 8.426], [2.358, 8.642, 8.503], [6.535, 8.666, 8.541], [6.748, 4.492, 8.558], [4.278, 4.623, 9.366], [4.147, 0.132, 9.584], [0.143, 7.842, 9.716], [4.46, 8.817, 10.303], [8.33, 12.548, 10.331], [8.321, 5.572, 10.642], [4.384, 2.43, 10.906], [2.001, 4.039, 11.162], [3.906, 6.311, 11.618], [0.164, 1.89, 11.717], [3.711, 11.933, 11.959], [0.368, 9.321, 11.955], [6.552, 7.516, 12.067], [6.369, 10.602, 12.064], [6.508, 4.147, 12.123], [6.244, 0.712, 12.321], [1.004, 6.541, 12.848], [3.191, 9.119, 12.879], [0.876, 12.069, 12.881], [2.887, 1.596, 13.219], [1.973, 4.148, 14.191], [4.233, 5.908, 14.578], [7.286, 5.88, 14.636], [5.505, 8.976, 14.66], [8.501, 2.213, 14.617], [5.461, 2.504, 14.674], [7.278, 12.131, 14.712], [8.623, 9.057, 14.752], [4.18, 12.026, 14.752], [1.106, 12.246, 16.291], [0.994, 5.877, 16.406], [3.096, 2.49, 16.439], [3.058, 8.979, 16.32], [6.368, 0.83, 17.094], [6.335, 7.387, 17.205], [6.406, 4.151, 17.09], [6.381, 10.574, 17.177], [0.302, 2.49, 17.49], [0.389, 8.957, 17.575], [3.787, 12.189, 17.588], [3.741, 5.789, 17.519], [8.137, 12.267, 19.029], [8.101, 5.759, 19.151], [4.716, 2.498, 19.068], [4.59, 9.029, 19.178], [2.02, 4.081, 19.416], [2.045, 10.653, 19.534], [2.049, 0.895, 19.376], [2.052, 7.357, 19.645], [7.473, 2.22, 20.196], [7.446, 8.925, 20.112], [5.411, 12.234, 20.24], [5.288, 5.73, 20.283]]}, "structure_relaxed_in_r2scan": {"lattice_angstrom": [[8.672, 0.0, 0.0], [0.0, 13.008, 0.0], [-0.62, 4.7, 38.017]], "species": ["Pb", "Pb", "Sc", "Sc", "Pb", "Pb", "Ga", "Sc", "Sb", "Sc", "Sb", "Sc", "Sc", "Sc", "Sc", "Sc", "Sc", "Sb", "Sb", "Sb", "Sc", "Sb", "Sb", "Ga", "Ga", "Ga", "Ga", "Ga", "Sb", "Sb", "Sb", "Sb", "Sb", "Sb", "Ga", "Ga", "Ga", "Ga", "Ga", "Ga", "Sb", "Sb", "Sb", "Sb", "Sb", "Sb", "Ga", "Ga", "Ga", "Ga", "Ga", "Ga", "Sb", "Sb", "Sb", "Sb", "Sb", "Sb", "Ga", "Ga", "Ga", "Ga", "Ga", "Ga", "Sb", "Sb", "Sb", "Sb", "Sb", "Sb", "Ga", "Ga", "Ga", "Ga", "Ga", "Ga", "Sb", "Sb", "Sb", "Sb", "Sb", "Sb", "Ga", "Ga", "Ga", "Ga", "Ga", "Ga", "Sb", "Sb", "Sb", "Sb", "Sb", "Sb", "Ga", "Ga", "Ga", "Ga", "Ga", "Ga", "Sb", "Sb", "Sb", "Sb", "Sb", "Sb", "Ga", "Ga", "Ga", "Ga", "Ga", "Ga", "Sb", "Sc", "Sb", "Sb", "Sb", "Sb", "Sc", "Sc", "Sc", "Sc", "Sc", "Sc", "Sc", "Sc", "Sb", "Sc", "Pb", "Pb", "Sc", "Pb", "Pb", "Sc", "Sc", "Sc", "Sc", "Sc", "Sc", "Sc", "Sc", "Sc", "Sc", "Pb", "Pb", "Pb", "Pb", "Pb", "Pb", "Pb", "Pb", "Sc", "Sc", "Sc", "Sc", "Sc", "Sc", "Sc", "Sc"], "cartesian_positions_angstrom": [[3.559, 7.779, -16.151], [1.606, 4.376, -16.048], [4.878, 10.748, -16.022], [0.534, 7.438, -16.086], [3.408, 0.731, -15.987], [1.822, 10.559, -15.927], [7.074, 5.724, -15.716], [0.454, 1.503, -15.82], [7.303, 12.292, -15.646], [4.458, 4.82, -15.639], [6.611, 2.938, -15.612], [5.945, 7.751, -14.341], [8.236, 10.086, -13.982], [2.824, 12.327, -13.423], [6.304, 0.125, -13.159], [6.624, 4.438, -13.105], [2.628, 8.616, -13.24], [5.02, 10.388, -13.15], [0.028, 7.104, -13.196], [4.144, 2.172, -13.003], [1.848, 4.436, -13.002], [0.043, 2.096, -12.886], [4.124, 6.12, -12.882], [1.25, 10.628, -11.662], [7.264, 10.887, -11.422], [6.478, 6.73, -11.442], [6.394, 2.266, -11.241], [2.138, 2.109, -11.129], [2.109, 8.493, -10.177], [2.131, 12.738, -10.058], [2.133, 4.553, -10.035], [6.489, -0.019, -9.899], [6.57, 4.493, -9.855], [6.495, 8.823, -9.856], [4.17, 8.75, -8.515], [0.074, 8.61, -8.474], [4.265, 4.399, -8.463], [0.044, -0.028, -8.413], [4.255, 12.95, -8.428], [0.111, 4.32, -8.372], [4.32, 2.185, -6.95], [4.328, 6.566, -6.924], [4.329, 10.825, -6.872], [0.01, 2.142, -6.887], [0.006, 6.5, -6.871], [0.007, 10.79, -6.91], [6.504, 10.84, -5.366], [6.504, 2.168, -5.366], [6.504, 6.504, -5.366], [2.168, 10.84, -5.366], [2.168, 2.168, -5.366], [2.168, 6.504, -5.366], [6.504, 13.008, -3.833], [6.504, 4.336, -3.833], [6.504, 8.672, -3.833], [2.168, 13.008, -3.833], [2.168, 4.336, -3.833], [2.168, 8.672, -3.833], [0.0, 8.672, -2.3], [0.0, 0.0, -2.3], [0.0, 4.336, -2.3], [4.336, 8.672, -2.3], [4.336, 0.0, -2.3], [4.336, 4.336, -2.3], [0.0, 10.84, -0.766], [0.0, 2.168, -0.766], [0.0, 6.504, -0.766], [4.336, 10.84, -0.766], [4.336, 2.168, -0.766], [4.336, 6.504, -0.766], [2.168, 6.504, 0.766], [2.168, 10.84, 0.766], [2.168, 2.168, 0.766], [6.504, 6.504, 0.766], [6.504, 10.84, 0.766], [6.504, 2.168, 0.766], [2.168, 8.672, 2.3], [2.168, 13.008, 2.3], [2.168, 4.336, 2.3], [6.504, 8.672, 2.3], [6.504, 13.008, 2.3], [6.504, 4.336, 2.3], [4.336, 4.336, 3.833], [4.336, 8.672, 3.833], [4.336, 0.0, 3.833], [0.0, 4.336, 3.833], [0.0, 8.672, 3.833], [0.0, 0.0, 3.833], [4.336, 6.504, 5.366], [4.336, 10.84, 5.366], [4.336, 2.168, 5.366], [0.0, 6.504, 5.366], [0.0, 10.84, 5.366], [0.0, 2.168, 5.366], [6.532, 2.239, 6.959], [6.501, 6.558, 6.887], [6.51, 10.826, 6.897], [2.157, 2.115, 6.893], [2.189, 6.571, 6.867], [2.16, 10.835, 6.926], [1.884, 4.367, 8.289], [1.824, 12.97, 8.467], [6.524, 12.988, 8.432], [2.349, 8.664, 8.503], [6.515, 8.673, 8.519], [6.744, 4.5, 8.548], [4.275, 4.645, 9.412], [4.172, 0.106, 9.616], [0.118, 7.892, 9.727], [4.45, 8.854, 10.313], [8.36, 12.458, 10.355], [8.298, 5.602, 10.631], [4.378, 2.42, 10.936], [1.972, 4.019, 11.18], [3.857, 6.342, 11.662], [0.153, 1.843, 11.751], [3.673, 11.932, 11.997], [0.336, 9.276, 12.003], [6.524, 7.483, 12.15], [6.357, 10.61, 12.066], [6.511, 4.138, 12.12], [6.19, 0.718, 12.363], [0.96, 6.505, 12.836], [3.168, 9.119, 12.911], [0.856, 12.05, 12.916], [2.869, 1.578, 13.243], [1.971, 4.136, 14.18], [4.212, 5.926, 14.601], [7.271, 5.823, 14.661], [5.491, 8.976, 14.682], [8.499, 2.192, 14.64], [5.449, 2.51, 14.701], [7.26, 12.14, 14.736], [8.614, 9.05, 14.781], [4.163, 11.995, 14.776], [1.082, 12.246, 16.332], [0.981, 5.834, 16.42], [3.071, 2.542, 16.444], [3.053, 8.985, 16.385], [6.362, 0.827, 17.113], [6.319, 7.38, 17.2], [6.4, 4.134, 17.113], [6.347, 10.573, 17.178], [0.296, 2.46, 17.515], [0.366, 8.948, 17.592], [3.767, 12.205, 17.61], [3.728, 5.759, 17.543], [8.109, 12.243, 19.037], [8.073, 5.742, 19.157], [4.687, 2.49, 19.084], [4.607, 9.0, 19.202], [2.007, 4.074, 19.445], [2.038, 10.627, 19.566], [2.038, 0.883, 19.407], [2.035, 7.353, 19.663], [7.421, 2.266, 20.214], [7.44, 8.991, 20.14], [5.402, 12.196, 20.287], [5.28, 5.68, 20.31]]}}], "notes_on_the_results": {"notes": ["in cell 1 the two interfaces together are rich in the semiconductor's anions, as the search could choose among a face's endings and add atoms; a real contact with fewer to draw on could have another barrier", "at electron barriers under 0.20 eV the Fermi level is inside r²SCAN's own conduction band, whose electrons may hold the barrier up", "in its cell the two crystals have mixed, so the interface isn't abrupt: the barrier there is that of the mixed layer found, and not of the contact's own crystal and face, and the interface energy includes the heat of that reaction, as far as this thin cell and short search let it go", "the search could add or remove atoms at the chemical potentials given, as if from a reservoir, and the interface energy includes what that gained; had the two crystals been their only source, with pure elements left over, the same cells would give 0.06 J/m², or less if those elements reacted in turn", "the calculated gap is 0.2 to 0.4 eV narrower than the measured one"]}, "run_times": ["structure search with the learned potential PET-MAD (159 atoms): 1,064 s on 16 vCPUs (AMD EPYC).", "r²SCAN relaxation in our DFT code (159 atoms): 298 s on 60 vCPUs (Intel Xeon).", "r²SCAN single point in our DFT code (159 atoms): 604 s on 60 vCPUs (Intel Xeon)."]}